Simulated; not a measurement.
{"formula": "La4IrTeSe2", "space_group": "P2/m", "property": "optical response and colour of a metal", "method": {"name": "r²SCAN+rVV10", "program": "dft", "known_error": "In our tests on 21 metals, its reflectance near 633 nm missed the measured one by 4 percentage points in the median, but by 19 to 28 in copper, TiN and AuAl₂, and in an earlier test by 38 in VN."}, "notes": ["The spectrum is that of independent particles, without local fields or spin–orbit coupling. The free electrons' damping isn't calculated, but taken as 0.1 eV. The transitions between bands are smeared by 0.1 eV, and their lifetimes, which would smooth peaks and dips, are left out.", "A reflectance is a flat surface's at normal incidence, and the colour is that of its mirror reflection in daylight. They and ε are means over polarisations. The film is free-standing and has that mean ε, and the sunlight is AM1.5G. The sphere is far smaller than the wavelength, and a value for a range is a mean over photon energy. The dip is the lowest clear local minimum from 390 to 750 nm, and its place is only rough.", "r²SCAN+rVV10 misplaces the f levels of La, so the transitions from or to them are unreliable.", "The lowest plasmon is taken as the first energy at which ε₁ rises through zero with an ε₂ under 2, or under 5 if that zero is sharp. The strongest peak of energy loss can lie far higher. Over 8 eV ε₁ often grazes zero, so the plasmon can be many eV wide, and another zero could have counted. Its energy hasn't been tested against measurement."], "values": {"unscreened_plasma_energy_of_free_electrons_eV": 2.34, "least_unscreened_plasma_energy_over_polarisations_eV": 1.73, "polarisation_of_plasmon_and_onset": "in the direction in which the crystal conducts best", "lowest_plasmon_eV": 11.28, "interband_onset_eV": null, "reflectance_percent": {"450 nm": 34, "550 nm": 28, "633 nm": 22, "650 nm": 23}, "permittivity_at_633_nm": {"ε1": 5.7, "ε2": 3.8}, "dip_in_reflectance": {"wavelength_nm": 620, "reflectance_percent": 22}, "interband_ε2": {"0.5 eV": 30, "0.75 eV": 15, "1 eV": 7.9, "1.25 eV": 4.9, "1.5 eV": 4.8, "2 eV": 3.4, "3 eV": 8.9, "5 eV": 9.1}, "colour_CIELAB": {"L*": 59, "a*": -4, "b*": -9, "C*": 10}, "sunlight_absorbed_by_an_opaque_piece_percent": 66, "daylight_through_a_10_nm_film_percent": 59, "width_of_hyperbolic_range_eV": 0.0, "absorption_of_a_small_sphere_in_water_um2_per_um3": {"400 to 700 nm": 8.8, "700 to 1350 nm": 12}, "mean_interband_ε2_from_800_to_2500_nm": 11}, "structure": {"cell": {"a": 7.63, "b": 4.264, "c": 7.756, "beta": 109.77}, "sites": [["La", "2m", 0.2629, 0, 0.7618], ["La", "2n", 0.2194, 0.5, 0.2112], ["Ir", "1a", 0, 0, 0], ["Te", "1f", 0, 0.5, 0.5], ["Se", "1e", 0.5, 0.5, 0], ["Se", "1g", 0.5, 0, 0.5]], "relaxed_in": "r²SCAN+rVV10", "starting_structure": "a calculated one from the Alexandria database"}, "ground_state": {"method": "r²SCAN+rVV10", "program": "dft", "energy_above_hull_meV_per_atom": 53, "magnetic_order": "none"}, "notes_on_the_results": {"notes": ["The free electrons' plasma energy is 2.34 eV (2.9 along b, 2.2 at 38° from c and 1.7 at 18° from a). The plasmon is given for light polarised in the direction in which the crystal conducts best. That polarisation's ε₁ first rises through zero at 1.32 eV, but with an ε₂ of 4.4 that is too damped to count as a plasmon. With such a loss a zero counts only if its width is under a fifth of its energy, and this one's width is 0.48 eV. The lowest zero that is sharp, or has little loss, is the plasmon at 11.28 eV.", "Up to 8 eV, the mean ε₂ of the transitions between bands has a local peak of 10 at 4.8 eV. For light polarised in the direction in which the crystal conducts best, the ε₂ of the transitions between bands is already over 1 at 0.3 eV, the lowest energy that is looked at, so no onset is given. A clear window, in which it stays under 1 just above the plasmon, is looked for only where the plasmon lies under 5 eV.", "Between 0.5 and 5 eV, a small sphere of it in water absorbs with its most prominent peak at 1.19 eV, where its cross-section for each volume is 19 μm² per μm³ and ε is −2.0 + 4.1i for the polarisation that absorbs most. By 5 eV that cross-section has risen further, to 40. The sphere's plasmon needs ε₁ near −3.5 and a small ε₂.", "From 5.38 eV to 6.36 eV, ε₁ is negative for one polarisation and positive for another, and that is the widest of several such stretches. But to count as hyperbolic it has to be larger in size than ε₂ in both, and no such range is 0.05 eV wide. Within that stretch it comes nearest at 5.90 eV, where ε is −1.2 + 8.1i along b and 1.2 + 8.1i at 27° from a."]}, "run_times": {"this_property": ["r²SCAN+rVV10 single point with independent-particle optics (8 atoms, 250 k-points, 174 bands, k·p interpolation between the k-points): 58 s on 16 vCPUs (AMD EPYC)."]}}